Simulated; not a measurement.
{"formula": "Na2Cr2O7", "space_group": "P-1", "property": "refractive index and optical absorption", "method": {"name": "r²SCAN by independent particles, moved to HSE06's gap, without excitons, local fields, phonons or spin–orbit coupling", "program": "dft", "known_error": "In our tests on 54 crystals with direct gaps over 1.2 eV, it missed the refractive index measured below the gap by 3% on average, while Abbe numbers were about a quarter too high, and absorption near the edge was often only half the measured."}, "notes": ["The chromate ion also absorbs light below this gap, by an excitation within the ion, so the gap is no edge of absorption. The onsets and the Abbe number are then too high, and the index too low.", "The onsets share the error of HSE06's gap. We have no test on chromates, and in our tests on 35 oxides of other early transition metals with wide gaps, HSE06 lay 1.0 eV above the measured edge of absorption on average.", "Coordinates of k are in the reciprocal axes of the conventional cell.", "The remaining notes are on the crystal's structure and ground state.", "In a chromate or an alkali metal's vanadate, the gap in r²SCAN can be too wide, as four were by 15 to 23% in our tests."], "values": {"refractive_index_at_long_wavelengths": 1.95, "electronic_permittivity": 3.82, "refractive_index_at_589_nm": 2.03, "refractive_index_at_589_nm_by_polarisation": {"at 50° from a": 1.95, "at 40° from c": 2.06, "at 31° from b": 2.08}, "birefringence_at_long_wavelengths": 0.12, "birefringence_at_589_nm": 0.126, "abbe_number": 17, "onset_of_direct_absorption_at_1_per_μm_eV": 4.11, "onset_above_band_gap_eV": 0.07, "onset_of_direct_absorption_at_10_per_μm_eV": 4.2, "direct_absorption_at_589_nm_per_μm": 0, "efficiency_of_an_ideal_solar_cell_0.5_μm_thick_by_direct_absorption_percent": 0.0}, "structure": {"cell": {"a": 7.698, "b": 9.252, "c": 9.936, "alpha": 75.97, "beta": 70.97, "gamma": 70.38}, "sites": [["Na", "2i", 0.0254, 0.0982, 0.2382], ["Na", "2i", 0.033, 0.2663, 0.8547], ["Na", "2i", 0.4682, 0.7897, 0.3194], ["Na", "2i", 0.473, 0.3921, 0.2788], ["Cr", "2i", 0.1719, 0.5899, 0.5813], ["Cr", "2i", 0.2059, 0.1565, 0.4915], ["Cr", "2i", 0.2979, 0.3735, 0.0343], ["Cr", "2i", 0.3207, 0.9091, 0.9478], ["O", "2i", 0.0723, 0.3337, 0.4125], ["O", "2i", 0.0929, 0.1206, 0.6578], ["O", "2i", 0.1164, 0.311, 0.0603], ["O", "2i", 0.1442, 0.8637, 0.9327], ["O", "2i", 0.2062, 0.4154, 0.664], ["O", "2i", 0.2265, 0.0223, 0.4049], ["O", "2i", 0.2296, 0.6956, 0.6575], ["O", "2i", 0.2392, 0.5248, 0.1095], ["O", "2i", 0.2933, 0.914, 0.114], ["O", "2i", 0.3012, 0.5926, 0.4164], ["O", "2i", 0.3304, 0.0753, 0.8537], ["O", "2i", 0.3988, 0.4066, 0.8658], ["O", "2i", 0.4102, 0.1793, 0.4748], ["O", "2i", 0.4664, 0.2324, 0.1197]], "relaxed_in": "r²SCAN", "starting_structure": "a calculated one from the Materials Project"}, "ground_state": {"method": "r²SCAN", "program": "dft", "energy_above_hull_meV_per_atom": 0, "magnetic_order": "none"}, "notes_on_the_results": {"notes": ["Every transition is moved up by 1.22 eV, which makes the least direct gap 4.10 eV, as in HSE06. The band gap in HSE06 is 4.03 eV, and without phonons nothing is absorbed between the two.", "The transition across r²SCAN's least direct gap, at the zone-boundary point k = (0.5, 0, 0.5), is weak: its Kane energy 2|p|²/m is 0.04 eV, as a mean over polarisations. That is summed over the 2 transitions within about 0.03 eV of the lowest. The first transition at that point whose mean Kane energy is 1 eV or more lies 0.51 eV higher.", "The polarisations' onsets lie close together: their spread, from where one reaches 1 per μm to where all do, is 0.05 eV.", "Up to 11 eV, the mean ε₂, smoothed by 0.1 eV, has 5 peaks, of which the lowest in energy and the most prominent are 5.6 at 4.9 eV, 5.2 at 7.0 eV, 4.4 at 8.3 eV and 3.3 at 10.0 eV."]}, "run_times": {"this_property": ["HSE06 single point with band energies (44 atoms, 18 k-points, bands at 7 k-points): 44 s on 32 vCPUs (AMD EPYC).", "r²SCAN single point with independent-particle optics (44 atoms, 36 k-points, 349 bands, k·p interpolation between the k-points): 85 s on 16 vCPUs (AMD EPYC).", "r²SCAN single point with independent-particle optics (44 atoms, 36 k-points, 1 k-point for the optics, 109 empty bands): 50 s on 16 vCPUs (AMD EPYC).", "Together these used 59 vCPU-minutes."]}}